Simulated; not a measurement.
{"formula": "VCo4Zn3", "space_group": "I4/mmm", "property": "Bader charges", "method": {"name": "r²SCAN, with Bader's analysis of the density", "program": "our DFT code", "known_error": "In our tests on over 100 crystals, our DFT code's and VASP's mean charges of an element differed by 0.01 e in the median, and by about 0.3 e at most, in perchlorates, where our DFT code's match a calculation with all the electrons."}, "notes": ["A Bader charge is not an oxidation state: in a salt it's usually smaller, and in an alloy it also counts how the atoms share the space.", "Our own script averages the atoms' charges, and gives any maximum of the density on a bond between two like atoms of a non-metal or metalloid to those atoms.", "Electrons between the atoms, as in an electride, count as an atom's unless the density has a maximum there.", "The remaining notes are on the crystal's structure and ground state.", "r²SCAN puts the magnetic metals Cr, Fe and Co too low in energy beside many of their compounds, so one that has been made can seem unstable, most of all where that element is among its competing phases.", "r²SCAN can give a metal moments that are too large, or that the real one lacks, and can choose the wrong order."], "caution": "The crystal's structure or ground state is in some doubt; see the notes after the results.", "values": {"mean_charges_e": {"V": 1.02, "Co": -0.32, "Zn": 0.08}, "mean_basin_volumes_Å3": {"V": 9.7, "Co": 12.4, "Zn": 11.5}}, "structure": {"cell": {"a": 4.058, "c": 11.406}, "sites": [["V", "2a", 0, 0, 0], ["Co", "8g", 0, 0.5, 0.1221], ["Zn", "2b", 0, 0, 0.5], ["Zn", "4e", 0, 0, 0.2507]], "relaxed_in": "r²SCAN", "starting_structure": "a calculated one from the Alexandria database"}, "ground_state": {"method": "r²SCAN", "program": "our DFT code", "energy_above_hull_meV_per_atom": 67, "magnetic_order": "antiferromagnetic"}, "notes_on_the_results": {"notes": ["The remaining notes are on the crystal's structure and ground state.", "In its magnetic order, a distortion strains the crystal by up to 2.1%, which is averaged out in the structure that is given."]}, "run_times": {"this_property": ["Our DFT code, r²SCAN single point with Bader charges (16 atoms, 600 k-points, spin-polarised): 1.8 min on 16 vCPUs (AMD EPYC)."]}}